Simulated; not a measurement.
{"subject": "AlN with Tl on 2.78% of the Al sites (1.3×10²¹ cm⁻³)", "series": ["Dopants on 2.78% of the Al sites of AlN (1.3×10²¹ cm⁻³)", "Tl on Al in AlN"], "host": {"name": "AlN", "space_group": "P6_3mc", "conventional_vectors_ang": {"a": [3.107, 0.0, 0.0], "b": [-1.554, 2.691, 0.0], "c": [0.0, 0.0, 4.979]}, "about": "Its lattice was relaxed beforehand in our DFT code, with r²SCAN.", "conduction_edge_at": "Γ", "valence_edge_at": "Γ"}, "cell": {"about": "One neutral dopant in a periodic cell with the undoped lattice, so the dopants form an ordered array, all of them substitutional, with no pairs, clusters or compensating defects. It doesn't show whether so much can be dissolved, or how much of it would be active in a real sample. In particular, one neutral dopant can't form a negative DX centre by taking another's electron.", "formula": "Al35N36Tl", "nearest_dopants_apart_ang": 9.3, "vectors_ang": [[4.661, -8.072, 0.0], [-9.321, 0.0, 0.0], [0.0, 0.0, -9.958]]}, "structure": {"method": "r²SCAN in VASP 6.6.1 (our patched build), on a k-mesh of 3×3×3, through Γ, with our own optimiser. PBEsol first relaxed 6 starts with no symmetry in a cell of 72 atoms: the dopant on its site, with its neighbours moved out or in, with a bond broken in either of two ways, and shaken. r²SCAN then relaxed the lowest few there, each with the symmetry that it nearly had, and the best once more with no symmetry and a bond stretched. A form with less symmetry is taken only if it's lower by about 0.03 eV. In r²SCAN, a dopant whose valence differs from the replaced atom's began with a moment, and unless one is given lost it, or was lower without it. A hybrid's own relaxation, which wasn't run, might trap a carrier that this leaves free.", "site": "Al site, beside 4 N", "point_group": "3m", "keeps_the_site's_symmetry": true, "dopant's_move_ang": 0.03, "bonds_ang": ["N 2.146", "N 2.146", "N 2.146", "N 2.175"], "the_replaced_atom's_bonds_ang": ["N 1.888", "N 1.888", "N 1.888", "N 1.900"], "atoms_near_the_dopant_ang": ["Tl 0.000 0.000 0.000", "N 1.752 -1.011 -0.717", "N -1.752 -1.011 -0.717", "N 0.000 2.023 -0.717", "N 0.000 0.000 2.175", "N 0.000 0.000 -3.100", "Al 1.583 -0.914 2.532", "Al -1.583 -0.914 2.532", "Al 0.000 1.828 2.532", "Al -3.142 -0.005 -0.032", "Al 3.142 -0.005 -0.032", "Al 1.575 -2.719 -0.032", "Al -1.575 -2.719 -0.032", "Al -1.567 2.724 -0.032", "Al 1.567 2.724 -0.032", "Al 1.582 -0.913 -2.578", "Al -1.582 -0.913 -2.578", "Al 0.000 1.826 -2.578", "N -3.101 -0.004 1.871", "N 3.101 -0.004 1.871", "N 1.554 -2.684 1.871", "N -1.554 -2.684 1.871", "N -1.548 2.688 1.871", "N 1.548 2.688 1.871", "N 0.000 -3.585 -0.617", "N -3.104 1.792 -0.617", "N 3.104 1.792 -0.617"]}, "lattice_strain": {"method": "r²SCAN in VASP 6.6.1 (our patched build): the doped cell's stress, less the undoped cell's and corrected for the plane waves' cutoff and the forces left on its atoms, over the host's stiffness. This is the strain that would free the cell, to first order, averaged over the dopant's orientations. It includes the free carriers' own effect. The bands below are at the undoped lattice, and the gap's further change is the undoped host's under this strain, in r²SCAN.", "known_error": "Against measured lattices, for 17 dopants in Si, Ge, diamond, GaAs, GaSb and two oxides, the median error in the strain over the dopants' density was 0.25 Å³, or 9%, with every sign right, which passed our check. In those oxides, Nb's in SrTiO₃ was 1% too large, and Sn's in In₂O₃ 37% too small. It has no layered host.", "mean_linear_strain_percent": 0.522, "by_axis_percent": {"across c": 0.454, "along c": 0.658}, "linear_strain_over_the_dopants'_density_ang3": 3.91, "gap's_further_change_eV": -0.133}, "bands": {"method": "Each method is a self-consistent run in VASP 6.6.1 (our patched build) on the structure above, with a Gaussian smearing of 0.08 eV and no spin–orbit coupling. Our own script unfolds its orbitals by projecting them on the host's Bloch states. A doped cell's band edge is where most of the weight of the host's edge state has gone, so the dopant's own states may lie in the gap beyond it. Where the dopant splits degenerate states, an edge or valley is the mean of those that fold onto one k-point of the cell. Changes are from the same cell with no dopant, and an edge's own shift is against the mean potential at the cores of the host's atoms beyond the dopant's neighbours. A share on an atom is that of the weight within all the atoms' spheres. Carriers count as free where over half of their orbital (or 35%, if that gives a whole number of them) lies on the host's few states nearest the edge, or nearly all on its nearest dozen, and the edge itself holds some. Two filled orbitals that share one such state evenly count as one. The plane waves reach 430 eV, with the PAW files Al_GW, N_GW and Tl_d_GW. The array folds host states near the conduction edge onto each other, and the dopant's self-consistent potential mixes them. The scattering potential is the root-mean-square matrix element between those that first become nearly level, about 0.80 eV from the edge and 0.63 Å⁻¹ apart, times the cell's volume. Where a second band is nearly level at the same wavevector, the mean includes the element with it too, which may be zero by symmetry. In the Born approximation the rate of scattering between them goes as its square. It isn't a mobility, and says nothing of scattering between other states. It's left out where the dopant mixes them strongly with further levels. Levels are from the doped cell's valence edge, and their ranges are over the k-points that were run. The dopant's own are the states with over a quarter of their weight on it, within the energies that were looked at. For these levels, an edge that isn't well defined is taken as the undoped cell's, aligned by the potential at the cores, or, in a cell with no free carriers or partly filled band, as its lowest empty level, if that is higher.", "known_error": "For 11 isovalent dopants in tetrahedral hosts and In₂O₃, HSE06's change of gap, with the lattice free, always had the measured sign, and a median error of 0.02 eV, or 18% (15 to 34% in the meta-GGAs). It missed our check on the differences between one host's dopants. In our tests on F in ZnO and Al in Si, a cutoff of 620 eV with finer grids moved the meta-GGAs' change of gap, Fermi level and mass by at most 1%. For Al in 54 atoms of Si, a finer k-mesh moved HSE06's by 3%, 1% and under 1%. The array's shape matters. For 147 dopants in two shapes of cell, scaled to one concentration, r²SCAN's change of gap differed by a median of 0.012 eV (28% of it), and for one in ten by over 0.04 eV, or more than its own size.", "HSE06, a screened hybrid": {"k_mesh": "2×2×2, shifted off Γ", "spin": "It was run without spin.", "outcome": "It gives no free carriers.", "undoped_gap_eV": 5.582, "gap_change_eV": -0.678, "conduction_edge": {"shift_eV": -0.633, "weight_kept_percent": 63, "on_the_dopant_percent": 28.0, "split_between": [{"shift_eV": -0.633, "weight_percent": 63}, {"shift_eV": 0.569, "weight_percent": 35}]}, "valence_edge": {"shift_eV": 0.045, "weight_kept_percent": 82, "on_the_dopant_percent": 3.7, "split_between": [{"shift_eV": -0.5, "weight_percent": 14}, {"shift_eV": 0.045, "weight_percent": 82}]}, "gap_between_the_cell's_filled_and_empty_bands_at_the_k_points_run_eV": 4.904, "conduction_band_at_the_level_that_one_electron_for_each_dopant_would_reach": {"slope_over_the_undoped_band's": 0.93, "at_each_pair_of_k_points": [0.94, 0.92, 0.92, 0.94], "with_only_the_seven_nearest_put_down_to_the_array": 0.9, "with_the_array's_own_slowing": 0.74, "weight_kept_percent": 83, "on_the_dopant_percent": 5.0, "mostly_in_its_shell": "p", "on_the_replaced_atom_when_undoped_percent": 1.8}, "scattering_potential_for_electrons_eV_ang3": 48.0, "dopant's_own_levels": [{"shell": "s", "range_at_its_few_k_points_eV": [5.38, 5.38], "on_the_dopant_percent": 38}], "energies_looked_at_eV": [-1.2, 8.4], "notes": ["Its k-mesh is too coarse to give a wide band's mean level or filling, and may part one such band into several entries."]}, "r²SCAN, a meta-GGA": {"k_mesh": "6×6×6, shifted off Γ", "spin": "It was run without spin.", "outcome": "It gives no free carriers.", "undoped_gap_eV": 4.882, "gap_change_eV": -0.813, "conduction_edge": {"shift_eV": -0.772, "weight_kept_percent": 54, "on_the_dopant_percent": 31.0, "split_between": [{"shift_eV": -0.772, "weight_percent": 54}, {"shift_eV": 0.488, "weight_percent": 44}]}, "valence_edge": {"shift_eV": 0.041, "weight_kept_percent": 83, "on_the_dopant_percent": 3.5, "split_between": [{"shift_eV": -0.492, "weight_percent": 13}, {"shift_eV": 0.041, "weight_percent": 83}]}, "gap_between_the_cell's_filled_and_empty_bands_at_the_k_points_run_eV": 4.069, "conduction_band_at_the_level_that_one_electron_for_each_dopant_would_reach": {"slope_over_the_undoped_band's": 0.94, "at_each_pair_of_k_points": [0.95, 0.92, 0.92, 0.94], "with_only_the_seven_nearest_put_down_to_the_array": 0.91, "with_the_array's_own_slowing": 0.76, "weight_kept_percent": 84, "on_the_dopant_percent": 4.7, "mostly_in_its_shell": "p", "on_the_replaced_atom_when_undoped_percent": 1.8}, "scattering_potential_for_electrons_eV_ang3": 43.0, "dopant's_own_levels": [{"shell": "s", "lies": "in the conduction band", "mean_eV": 4.41, "range_eV": [4.08, 4.54], "filled_percent": 0, "on_the_dopant_percent": 38}], "energies_looked_at_eV": [-1.2, 7.6]}, "TASK, a meta-GGA made for band gaps": {"k_mesh": "6×6×6, shifted off Γ", "spin": "It was run without spin.", "outcome": "It gives no free carriers.", "undoped_gap_eV": 5.876, "conduction_edge": {"note": "It isn't well defined, since the dopant spreads its weight over levels that lie well apart.", "split_between": [{"shift_eV": -1.277, "weight_percent": 37}, {"shift_eV": 0.375, "weight_percent": 61}]}, "valence_edge": {"shift_eV": 0.047, "weight_kept_percent": 83, "on_the_dopant_percent": 3.6, "split_between": [{"shift_eV": -0.505, "weight_percent": 13}, {"shift_eV": 0.047, "weight_percent": 83}]}, "gap_between_the_cell's_filled_and_empty_bands_at_the_k_points_run_eV": 4.552, "conduction_band_at_the_level_that_one_electron_for_each_dopant_would_reach": {"slope_over_the_undoped_band's": 0.93, "at_each_pair_of_k_points": [0.95, 0.92, 0.92, 0.94], "with_only_the_seven_nearest_put_down_to_the_array": 0.91, "with_the_array's_own_slowing": 0.76, "weight_kept_percent": 85, "on_the_dopant_percent": 6.2, "mostly_in_its_shell": "p", "on_the_replaced_atom_when_undoped_percent": 1.8}, "impurity_bands_in_the_gap": [{"mean_eV": 4.8, "range_eV": [4.55, 4.91], "filled_percent": 0, "on_the_dopant_percent": 41, "on_its_neighbours_percent": 46, "can_hold_electrons": 2}], "dopant's_own_levels": [{"shell": "s", "lies": "in the gap", "mean_eV": 4.8, "range_eV": [4.56, 4.91], "filled_percent": 0, "on_the_dopant_percent": 41}], "energies_looked_at_eV": [-1.2, 9.3]}, "LAK, a meta-GGA made for gaps and bonding": {"k_mesh": "6×6×6, shifted off Γ", "spin": "It was run without spin.", "outcome": "It gives no free carriers.", "undoped_gap_eV": 5.365, "conduction_edge": {"note": "It isn't well defined, since the dopant spreads its weight over levels that lie well apart.", "split_between": [{"shift_eV": -0.9, "weight_percent": 48}, {"shift_eV": 0.441, "weight_percent": 50}]}, "valence_edge": {"shift_eV": 0.061, "weight_kept_percent": 79, "on_the_dopant_percent": 4.3, "split_between": [{"shift_eV": -0.445, "weight_percent": 17}, {"shift_eV": 0.061, "weight_percent": 79}]}, "gap_between_the_cell's_filled_and_empty_bands_at_the_k_points_run_eV": 4.383, "conduction_band_at_the_level_that_one_electron_for_each_dopant_would_reach": {"slope_over_the_undoped_band's": 0.94, "at_each_pair_of_k_points": [0.95, 0.92, 0.93, 0.95], "with_only_the_seven_nearest_put_down_to_the_array": 0.91, "with_the_array's_own_slowing": 0.76, "weight_kept_percent": 85, "on_the_dopant_percent": 4.8, "mostly_in_its_shell": "p", "on_the_replaced_atom_when_undoped_percent": 1.9}, "impurity_bands_in_the_gap": [{"mean_eV": 4.7, "range_eV": [4.4, 4.82], "filled_percent": 0, "on_the_dopant_percent": 40, "on_its_neighbours_percent": 44, "can_hold_electrons": 2}], "dopant's_own_levels": [{"shell": "s", "lies": "in the gap", "mean_eV": 4.7, "range_eV": [4.41, 4.82], "filled_percent": 0, "on_the_dopant_percent": 40}], "energies_looked_at_eV": [-1.4, 8.8]}, "agreement": "The methods agree on the number of free carriers. At the undoped lattice the gap narrows in HSE06 and r²SCAN."}, "run_times": ["PBEsol relaxation of a doped cell in VASP, 6 runs (72 atoms): 167 to 258 s each on 8 vCPUs (AMD EPYC).", "r²SCAN relaxation of a doped cell in VASP (72 atoms): 1,102 s on 16 vCPUs (AMD EPYC).", "r²SCAN relaxation of a doped cell in VASP (72 atoms): 767 s on 32 vCPUs (Intel Xeon).", "r²SCAN stress of the doped cell in VASP (72 atoms): 851 s on 32 vCPUs (Intel Xeon).", "r²SCAN stress of the undoped cell in VASP (72 atoms): 501 s on 32 vCPUs (AMD EPYC).", "r²SCAN bands of the doped cell in VASP (72 atoms): 574 s on 32 vCPUs (Intel Xeon).", "r²SCAN bands of the undoped cell in VASP (72 atoms): 429 s on 32 vCPUs (AMD EPYC).", "TASK bands of the doped cell in VASP (72 atoms): 691 s on 32 vCPUs (Intel Xeon).", "TASK bands of the undoped cell in VASP (72 atoms): 455 s on 32 vCPUs (Intel Xeon).", "LAK bands of the doped cell in VASP (72 atoms): 705 s on 32 vCPUs (AMD EPYC).", "LAK bands of the undoped cell in VASP (72 atoms): 453 s on 32 vCPUs (Intel Xeon).", "HSE06 bands of the doped cell in VASP (72 atoms): 2,639 s on 32 vCPUs (AMD EPYC).", "HSE06 bands of the undoped cell in VASP (72 atoms): 1,860 s on 32 vCPUs (AMD EPYC)."]}